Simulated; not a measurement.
{"formula": "Pb5I2F8", "space_group": "R3m", "property": "band gap", "method": {"name": "HSE06, without phonons or spin–orbit coupling, but for the values that name the coupling", "program": "dft", "known_error": "In our tests on ten halides of Tl or Pb, HSE06 without spin–orbit coupling missed the measured gap by 0.3 eV on average, either way."}, "notes": ["HSE06's band edges were sought on its k-mesh, at points where the ground state's bands lie at or near their edges, and where its own levels pointed to a narrower gap. So a place that symmetry doesn't fix is usually taken from those bands, and is only rough.", "The change that spin–orbit coupling makes to the gap is from HSE06 made self-consistent with it.", "In our tests on five halides of Tl or Pb, HSE06's gap with the coupling was 0.4 to 1.0 eV narrower than the measured one.", "Coordinates of k are in the reciprocal axes of the conventional cell."], "caution": "The crystal's structure or ground state is in some doubt; see the notes after the results.", "structure": {"cell": {"a": 4.266, "c": 56.711}, "sites": [["Pb", "3a", 0, 0, 0], ["Pb", "3a", 0, 0, 0.0868], ["Pb", "3a", 0, 0, 0.2721], ["Pb", "3a", 0, 0, 0.4694], ["Pb", "3a", 0, 0, 0.5562], ["I", "3a", 0, 0, 0.7072], ["I", "3a", 0, 0, 0.8431], ["F", "3a", 0, 0, 0.1287], ["F", "3a", 0, 0, 0.2283], ["F", "3a", 0, 0, 0.3233], ["F", "3a", 0, 0, 0.4242], ["F", "3a", 0, 0, 0.5985], ["F", "3a", 0, 0, 0.7753], ["F", "3a", 0, 0, 0.9096], ["F", "3a", 0, 0, 0.9601]], "relaxed_in": "r²SCAN+rVV10", "starting_structure": "a calculated one from the Materials Project"}, "values": {"band_gap_eV": 3.73, "gap_type": "indirect", "valence_top_at": "Γ", "conduction_bottom_at": "zone-boundary point k = (0, 0.5, 1)", "least_direct_gap_eV": 4.27, "least_direct_gap_at": "near k = (0, 0.33, 0.17)", "band_gap_with_spin_orbit_eV": 2.98, "least_direct_gap_with_spin_orbit_eV": 3.56}, "ground_state": {"method": "r²SCAN+rVV10", "program": "dft", "energy_above_hull_meV_per_atom": 48, "band_gap_eV": 3.18, "band_gap_with_spin_orbit_eV": 2.45, "magnetic_order": "none"}, "notes_on_the_results": {"notes": ["The remaining notes are on the crystal's structure and ground state.", "The crystal's strongest bonds, judged by their lengths, formed layers before its relaxation, and now form a three-dimensional network."]}, "run_times": {"this_property": ["HSE06 single point with band energies, 2 runs (15 atoms): 24 s (16 k-points, bands at 2 k-points) and 36 s (25 k-points, bands at 5 k-points) on 16 vCPUs (AMD EPYC).", "HSE06+SOC single point with band energies (15 atoms, 16 k-points, bands at 2 k-points): 2.0 min on 32 vCPUs (AMD EPYC).", "Together these used 81 vCPU-minutes."]}}